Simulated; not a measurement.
{"formula": "Cu5MoCl12", "space_group": "C2/m", "property": "Bader charges", "method": {"name": "r²SCAN+U+rVV10 (U = 3 eV on Cu and 2.7 eV on Mo), with Bader's analysis of the density", "program": "our DFT code", "known_error": "In our tests on over 100 crystals, our DFT code's and VASP's mean charges of an element differed by 0.01 e in the median, and by about 0.3 e at most, in perchlorates, where our DFT code's match a calculation with all the electrons."}, "notes": ["Sites are numbered by element in the order of the structure's list, and are given only where an element's atoms differ by 0.05 e or more.", "A Bader charge is not an oxidation state: in a salt it's usually smaller, and in an alloy it also counts how the atoms share the space.", "Our own script averages the atoms' charges, and gives any maximum of the density on a bond between two like atoms of a non-metal or metalloid to those atoms.", "Electrons between the atoms, as in an electride, count as an atom's unless the density has a maximum there.", "The remaining notes are on the crystal's structure and ground state.", "r²SCAN+U+rVV10 can choose the wrong magnetic order, or give one to a crystal that really has none."], "caution": "The crystal's structure or ground state is in some doubt; see the notes after the results.", "values": {"mean_charges_e": {"Cu": 0.94, "Mo": 1.75, "Cl": -0.54}, "charges_of_unlike_sites_e": {"Cu1": 1.01, "Cu2": 1.01, "Cu3": 0.85, "Cl1": -0.55, "Cl2": -0.51, "Cl3": -0.51, "Cl4": -0.57}, "mean_basin_volumes_Å3": {"Cu": 11.1, "Mo": 13.6, "Cl": 26.0}}, "structure": {"cell": {"a": 6.525, "b": 10.152, "c": 11.545, "beta": 94.8}, "sites": [["Cu", "2a", 0, 0, 0], ["Cu", "4g", 0, 0.3331, 0], ["Cu", "4h", 0, 0.171, 0.5], ["Mo", "2d", 0, 0.5, 0.5], ["Cl", "4i", 0.1523, 0, 0.3922], ["Cl", "4i", 0.3963, 0, 0.1174], ["Cl", "8j", 0.1029, 0.1662, 0.8822], ["Cl", "8j", 0.1236, 0.3286, 0.3742]], "relaxed_in": "r²SCAN+U+rVV10 (U = 3 eV on Cu and 2.7 eV on Mo)", "starting_structure": "a calculated one from the Alexandria database"}, "ground_state": {"method": "r²SCAN+U+rVV10", "program": "our DFT code", "energy_above_hull_meV_per_atom": 15, "magnetic_order": "antiferromagnetic", "kind_of_order_is_decided_in_this_method": false}, "notes_on_the_results": {"notes": ["The remaining notes are on the crystal's structure and ground state.", "The crystal's relaxation began in space group P-1 with 18 atoms in the primitive cell, and ended within 0.03 Å of the higher symmetry of space group C2/m.", "The magnetic order is undecided, since the lowest states are too close to rank with confidence.", "The ground state's Fermi level lies about 0.2 eV above a gap of about 0.8 eV, with 2 electrons between them for every 36 atoms.", "The crystal comes out as a metal with its U, which suits insulators: a U favours moments, and an order of charges or orbitals that would open a gap can be missed."]}, "run_times": {"this_property": ["Our DFT code, r²SCAN+U+rVV10 single point with Bader charges (36 atoms, 300 k-points, spin-polarised): 8.2 min on 32 vCPUs (Intel Xeon)."]}}